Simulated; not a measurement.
{"material": "amorphous Si₅₆Al₃₀B₁₄ oxide", "family": "silicate glasses and oxynitrides", "design": {"base": "Si", "second": "B", "second_percent": 14, "third": "Al", "third_percent": 30, "fourth": null, "fourth_percent": 0, "nitrogen": 0}, "nominal_atomic_percent": {"Al": 10.79, "B": 5.04, "O": 64.03, "Si": 20.14}, "method": "The learned potential PET-MAD-S 1.6 cooled 6 melts of about 101 atoms (starting temperature 4200 to 4500 K) at 120 K/ps, with its pressure corrected to DFT's, to 45% of their starting temperature, and then to 300 K in a few ps. r²SCAN+rVV10 then relaxed each glass's atoms and volume at 0 K. Springs kept the hot anions from pairing. So fast a quench leaves more disorder than a real glass has, and the composition may really crystallise or unmix. VASP then calculated the cells in r²SCAN+rVV10 at one k-point, without spin. A cell counts as relaxed if no force is over 0.15 eV/Å. A learned potential proposes how the ions follow a strain or a field, and directions in which it slides are pinned. That can leave one cell's modulus a fifth too high. The moduli are Voigt's averages, an upper bound. Neighbours are counted within 1.32 times the cation's usual distance to its three nearest anions, and their means are over the cations. The mean bond length averages each kind of bond's median. The formation energy is from the elements' crystals and molecules, whose runs had their own cutoff and k-meshes, with no correction. The electrons' responses are plain r²SCAN's. The spectrum is of independent electrons on a finer mesh, with the empty bands raised by HSE06's shift. Tauc's line is fitted where α is 30,000 to 200,000 per cm, and no gap is given where it ends well below the cells' lowest transitions. The index is at 633 nm, from ε∞ in a finite field, with that spectrum's dispersion.", "check_against_measurements": {"summary": "Against measurements on dense films and bulk glasses of oxides and oxynitrides, this method's mean error, and its root-mean-square error in a change, were: density 1% low and 5% (45 cases); Young's modulus 18% low and 21% (29 cases); index 1% high and 3% (34 cases); dielectric constant κ 3% low and 37% (76 cases); Tauc gap 13% low and 23% (31 cases, and 1 with no value). Over amorphous materials of all sorts, they were 1% high and 2% for 50 bond lengths, and 1% high and 13% for 53 coordination numbers. No formation energy or thermal conductivity was compared.", "properties": {"density": {"bar": "met", "least_change_taken_as_resolved": "12%"}, "Young's modulus": {"bar": "missed, with an error in a change of 21% (23% among films), against a bar of 11% and 64% for predicting no change", "least_change_taken_as_resolved": "26%"}, "refractive index": {"bar": "missed, with an error in a change of 4.1% among films, against a bar of 3.5% and 19% for predicting no change", "least_change_taken_as_resolved": "7%"}, "dielectric constant κ": {"bar": "missed, with an error in a change of 37% (45% among films), against a bar of 15% and 90% for predicting no change", "least_change_taken_as_resolved": "45%"}, "Tauc gap": {"bar": "missed, with an error in a change of 23%, against a bar of 9% and 39% for predicting no change", "least_change_taken_as_resolved": "26%"}, "mean bond length": {"bar": "missed, with an error in a change of 2.7% among films, against a bar of 2% and 22% for predicting no change", "least_change_taken_as_resolved": "4%"}, "mean coordination number": {"bar": "missed, with an error in a change of 13% (15% among films), against a bar of 10% and 69% for predicting no change", "least_change_taken_as_resolved": "17%"}}}, "density_g_per_cm3": {"mean": 2.368, "standard_error": 0.034, "cells": 6}, "youngs_modulus_gpa": {"mean": 73.806, "standard_error": 5.278, "cells": 5}, "refractive_index": {"mean": 1.522, "standard_error": 0.009, "cells": 4}, "static_dielectric_constant": {"mean": 4.803, "standard_error": 0.104, "cells": 4}, "tauc_gap_ev": {"mean": 6.815, "standard_error": 0.109, "cells": 4}, "mean_coordination": {"mean": 3.904, "standard_error": 0.012, "cells": 6}, "mean_bond_length_angstrom": {"mean": 1.637, "standard_error": 0.002, "cells": 6}, "formation_energy_ev_per_atom": {"mean": -2.952, "standard_error": 0.004, "cells": 6}, "reuss_lower_bound_on_youngs_modulus_gpa": 64.99, "neighbours": {"Al": {"O": {"number": 4.121, "median_distance_angstrom": 1.76}}, "B": {"O": {"number": 3.033, "median_distance_angstrom": 1.368}}, "O": {"Al": {"number": 0.701, "median_distance_angstrom": 1.76}, "B": {"number": 0.235, "median_distance_angstrom": 1.368}, "Si": {"number": 1.258, "median_distance_angstrom": 1.618}}, "Si": {"O": {"number": 4.0, "median_distance_angstrom": 1.618}}}, "spectrum": {"note": "Near and below the gap it includes the defect states that so fast a quench leaves.", "photon_energy_ev": [5.8, 6.3, 6.8, 7.3, 7.8, 8.3, 8.8, 9.3, 9.8], "epsilon_2": [0.0, 0.005, 0.025, 0.069, 0.153, 0.281, 0.47, 0.714, 1.06]}, "notes_on_the_results": {"remarks": ["Cell 5 gave no elastic constants. They came out unstable, which this method's noise can cause.", "HSE06's highest filled and lowest empty levels at Γ, which may be a defect's, lie 6.11, 6.16, 6.23, 6.27 eV apart in the cells. It puts the six levels on each side of the gap 1.16 eV further apart, on average, than r²SCAN does.", "Tauc's line is fitted to the cells' mean r²SCAN spectrum of independent electrons, raised by that much, where α is 30,000 to 200,000 cm⁻¹. α first reaches 10,000 cm⁻¹ at 7.10 eV and 100,000 cm⁻¹ at 8.65 eV.", "The cells' own indices are 1.542, 1.505, 1.532, 1.507, and those cells' mean density is 2.404 g/cm³."]}, "run_times": ["melt and quench on the learned potential PET-MAD-S 1.6 (with VASP's single points, to correct its pressure), 6 runs (100 to 103 atoms): 4,350 to 5,046 s each on 4 vCPUs (AMD EPYC).", "r²SCAN+rVV10 relaxation in VASP, 6 runs (100 to 103 atoms): 171 to 663 s each on 16 vCPUs (AMD EPYC, Intel Xeon).", "r²SCAN response to a field in VASP, 4 runs (100 to 103 atoms): 861 to 1,732 s each on 16 vCPUs (AMD EPYC).", "r²SCAN+rVV10 force constants in VASP, 4 runs (100 to 103 atoms): 356 to 665 s each on 16 vCPUs (AMD EPYC, Intel Xeon).", "r²SCAN+rVV10 elastic constants in VASP, 5 runs (100 to 103 atoms): 601 to 1,463 s each on 16 vCPUs (AMD EPYC, Intel Xeon).", "HSE06 levels in VASP, 4 runs (100 to 103 atoms): 77 to 172 s each on 16 vCPUs (AMD EPYC).", "r²SCAN optical spectrum in VASP, 4 runs (100 to 103 atoms): 341 to 457 s each on 16 vCPUs (AMD EPYC, Intel Xeon).", "r²SCAN+rVV10 elastic constants in VASP, with no result: 625 s on 16 vCPUs (Intel Xeon)."]}